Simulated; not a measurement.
{"material": "RhIn on H-terminated diamond(001)", "family": "contacts to diamond", "design": {"semiconductor": "diamond", "face": "(001)", "contact": "RhIn", "termination": "H"}, "name": "RhIn on H-terminated diamond(001)", "semiconductor": "diamond", "semiconductor_face": "(001)", "contact": "RhIn", "contact_structure": "relaxed from COD 1539275", "contact_space_group": "Pm-3m", "spin": "none, so any magnetic order is left out", "terminating_element": "H", "segregated_element": null, "method": "Periodic cells of alternating semiconductor and contact, each with two interfaces and its own orientation of the contact, which takes the strain. The learned potential PET-MAD chose each cell's endings and arrangement. Our DFT code then relaxed all but the semiconductor's middle in r²SCAN (PAW, 480 eV). A barrier joins r²SCAN's Fermi level to the bulk's HSE06 band edges through the electrostatic potential in that middle, with spin–orbit coupling in the valence edge. It and the interface energy are means of the cell's two interfaces. The interface energy is against the bulk semiconductor and the strained contact, whose strain energy is the learned potential's, at the chemical potentials given, which are in the middle of any range that is left free, and against the pure element for any added atoms. That with no reservoir has each cell at the potentials that favour it least, of those that the two crystals allow. A relaxation has settled once its forces are under 0.12 eV/Å and the next step promises under 0.03 eV, or once they are under 0.35 eV/Å and two steps have gained under 0.03 eV.", "check_against_measurements": {"summary": "This method failed its comparison with measurements on such contacts. Against published hole barriers of 38 contacts on bare or terminated diamond, it was 0.62 eV off (root mean square), and 0.31 eV too high on average. The difference between two contacts or terminations was 0.66 eV off, which ties with the 0.67 eV of predicting none. Compounds and interface energies are unchecked. That comparison came before terminated faces were made to keep their order, and a rerun of most of those cases was no better. The calculated gap is 5.30 eV, against a measured 5.47 (as quoted by Baumann and Nemanich, Journal of Applied Physics 83, 2072, 1998). So these values are this method's, and aren't known to be a real contact's.", "properties": {}}, "notes": ["with one cell, the barrier is that of the arrangement found, and another search could give a different one", "every interface is clean and at 0 K; the search lets the outer 3 to 4 Å of each crystal mix, which for a reactive metal can take up most or all of the contact, as that may be only 11 Å thick", "the search is short and can miss the lowest arrangement, and the barriers have no image lowering or band bending", "the k-mesh is shifted to leave out the zone's centre, so states at a band's very edge aren't sampled; a negative barrier means that the Fermi level lies in the band, and its size is rough", "VASP supplied the band edges' small steps from the k-mesh to the true extrema, and the spin–orbit shift", "each face has one terminating atom for each of its outer atoms, and the search favoured arrangements that keep that layer on it under the contact"], "caution": "Some of these results are doubtful; see the notes after them.", "electron_barrier_eV": 4.9, "hole_barrier_eV": 0.4, "hse06_band_gap_eV": 5.3, "interface_energy_J_per_m2": 1.44, "interface_energy_with_no_reservoir_J_per_m2": 1.84, "values_are": "means over the cells", "cells_without_a_result": 0, "barrier_standard_error_eV": 0.14, "barrier_standard_error_is": "from the 0.14 eV by which such a contact's cells usually scatter", "chemical_potentials_against_the_elements_eV": {"C": 0.0, "Rh": -0.52, "In": -0.52}, "cells": [{"contact_face": "(100)", "contact_strains_percent": [-0.6, -0.6], "area_angstrom2": 50.7, "formula": "C184H16In25Rh20", "electron_barrier_eV": 4.9, "hole_barrier_eV": 0.4, "interface_energy_J_per_m2": 1.44, "k_mesh": [4, 4, 1], "largest_force_eV_per_angstrom": 0.248, "relaxation_settled": true, "thickest_mixed_layer_angstrom": 0.0, "contact_atoms": 45, "contact_atoms_over_3.6_angstrom_from_the_semiconductors": 45, "structure_from_the_learned_potential": {"lattice_angstrom": [[5.035, 5.035, 0.0], [-5.035, 5.035, 0.0], [0.714, 3.636, 41.317]], "species": ["In", "In", "In", "In", "In", "Rh", "Rh", "Rh", "Rh", "Rh", "In", "In", "In", "In", "In", "H", "H", "H", "H", "H", "H", "H", "H", "C", "C", "C", "C", "C", "C", "C", "C", "C", "C", "C", "C", "C", "C", "C", "C", "C", "C", "C", "C", "C", "C", "C", "C", "C", "C", "C", "C", "C", "C", "C", "C", "C", "C", "C", "C", "C", "C", "C", "C", "C", "C", "C", "C", "C", "C", "C", "C", "C", "C", "C", "C", "C", "C", "C", "C", "C", "C", "C", "C", "C", "C", "C", "C", "C", "C", "C", "C", "C", "C", "C", "C", "C", "C", "C", "C", "C", "C", "C", "C", "C", "C", "C", "C", "C", "C", "C", "C", "C", "C", "C", "C", "C", "C", "C", "C", "C", "C", "C", "C", "C", "C", "C", "C", "C", "C", "C", "C", "C", "C", "C", "C", "C", "C", "C", "C", "C", "C", "C", "C", "C", "C", "C", "C", "C", "C", "C", "C", "C", "C", "C", "C", "C", "C", "C", "C", "C", "C", "C", "C", "C", "C", "C", "C", "C", "C", "C", "C", "C", "C", "C", "C", "C", "C", "C", "C", "C", "C", "C", "C", "C", "C", "C", "C", "C", "C", "C", "C", "C", "C", "C", "C", "C", "C", "C", "C", "C", "C", "C", "C", "C", "C", "C", "C", "H", "H", "H", "H", "H", "H", "H", "H", "In", "In", "In", "In", "In", "Rh", "Rh", "Rh", "Rh", "Rh", "In", "In", "In", "In", "In", "Rh", "Rh", "Rh", "Rh", "Rh", "In", "In", "In", "In", "In", "Rh", "Rh", "Rh", "Rh", "Rh"], "cartesian_positions_angstrom": [[-0.79, 4.475, -17.37], [3.238, 6.489, -17.37], [0.216, 7.497, -17.369], [-3.813, 5.483, -17.368], [2.231, 3.468, -17.369], [-2.804, 3.47, -15.724], [1.224, 5.482, -15.718], [4.245, 4.476, -15.716], [-1.797, 6.49, -15.721], [0.216, 2.462, -15.718], [3.237, 6.494, -14.084], [-0.795, 4.48, -14.077], [2.229, 3.465, -14.081], [0.22, 7.498, -14.08], [-3.81, 5.48, -14.069], [2.514, 6.28, -10.711], [-2.522, 3.79, -10.719], [0.003, 3.788, -10.721], [0.004, 8.825, -10.719], [-0.01, 1.233, -10.714], [-0.005, 6.265, -10.716], [-2.513, 6.27, -10.72], [2.521, 3.788, -10.708], [-0.001, 0.802, -9.713], [2.518, 5.841, -9.713], [-0.0, 4.219, -9.716], [-2.517, 4.219, -9.712], [0.0, 9.258, -9.716], [-0.002, 5.835, -9.713], [-2.519, 5.834, -9.719], [2.519, 4.228, -9.709], [3.777, 6.196, -8.901], [-1.264, 6.195, -8.906], [1.258, 6.196, -8.902], [-3.778, 3.868, -8.903], [-1.259, 3.865, -8.899], [-3.776, 6.195, -8.904], [3.778, 3.867, -8.902], [1.259, 3.868, -8.901], [-1.258, 2.511, -8.087], [1.256, 7.551, -8.09], [1.256, 2.512, -8.091], [-1.26, 7.547, -8.093], [1.257, 5.029, -7.912], [3.777, 5.03, -7.911], [-3.777, 5.034, -7.916], [-1.261, 5.032, -7.913], [0.001, 2.512, -7.166], [-0.006, 7.549, -7.167], [2.518, 2.51, -7.168], [2.514, 7.547, -7.166], [-0.0, -0.007, -7.063], [-0.002, 5.033, -7.061], [2.518, 5.03, -7.061], [-2.519, 5.034, -7.063], [-0.001, 3.756, -6.226], [0.0, 6.307, -6.223], [2.516, 3.755, -6.229], [0.0, 8.791, -6.223], [0.004, 1.268, -6.226], [-2.518, 6.306, -6.222], [-2.519, 3.759, -6.224], [2.521, 6.301, -6.224], [1.258, 3.759, -5.337], [-1.258, 6.304, -5.338], [1.26, 1.268, -5.335], [-1.255, 1.268, -5.334], [1.26, 6.309, -5.338], [1.259, 8.798, -5.333], [-1.26, 8.792, -5.334], [-1.26, 3.758, -5.334], [1.261, 5.035, -4.455], [3.776, 5.032, -4.452], [-3.776, 5.033, -4.45], [-1.261, 5.032, -4.454], [1.257, 2.511, -4.443], [-1.257, 2.514, -4.442], [1.258, 7.552, -4.439], [-1.257, 7.547, -4.441], [0.0, 0.0, -3.561], [0.0, 2.518, -3.561], [-2.518, 2.518, -3.561], [-2.518, 5.036, -3.561], [2.518, 2.518, -3.561], [2.518, 5.036, -3.561], [0.0, 5.036, -3.561], [0.0, 7.553, -3.561], [0.0, 1.259, -2.67], [0.0, 3.777, -2.67], [-2.518, 3.777, -2.67], [-2.518, 6.294, -2.67], [2.518, 3.777, -2.67], [2.518, 6.294, -2.67], [0.0, 6.294, -2.67], [0.0, 8.812, -2.67], [-3.777, 3.777, -1.78], [1.259, 1.259, -1.78], [-1.259, 1.259, -1.78], [-1.259, 3.777, -1.78], [-1.259, 6.294, -1.78], [3.777, 3.777, -1.78], [1.259, 3.777, -1.78], [1.259, 6.294, -1.78], [-3.777, 5.036, -0.89], [1.259, 2.518, -0.89], [-1.259, 2.518, -0.89], [-1.259, 5.036, -0.89], [-1.259, 7.553, -0.89], [3.777, 5.036, -0.89], [1.259, 5.036, -0.89], [1.259, 7.553, -0.89], [-2.518, 2.518, 0.0], [-2.518, 5.036, 0.0], [0.0, 0.0, 0.0], [0.0, 2.518, 0.0], [0.0, 5.036, 0.0], [0.0, 7.553, 0.0], [2.518, 2.518, 0.0], [2.518, 5.036, 0.0], [-2.518, 3.777, 0.89], [-2.518, 6.294, 0.89], [0.0, 1.259, 0.89], [0.0, 3.777, 0.89], [0.0, 6.294, 0.89], [0.0, 8.812, 0.89], [2.518, 3.777, 0.89], [2.518, 6.294, 0.89], [-1.259, 1.259, 1.78], [-1.259, 3.777, 1.78], [-3.777, 3.777, 1.78], [1.259, 1.259, 1.78], [1.259, 3.777, 1.78], [1.259, 6.294, 1.78], [-1.259, 6.294, 1.78], [3.777, 3.777, 1.78], [-1.259, 2.518, 2.67], [-1.259, 5.036, 2.67], [-3.777, 5.036, 2.67], [1.259, 2.518, 2.67], [1.259, 5.036, 2.67], [1.259, 7.553, 2.67], [-1.259, 7.553, 2.67], [3.777, 5.036, 2.67], [0.0, 0.0, 3.561], [0.0, 2.518, 3.561], [-2.518, 2.518, 3.561], [-2.518, 5.036, 3.561], [2.518, 2.518, 3.561], [2.518, 5.036, 3.561], [0.0, 5.036, 3.561], [0.0, 7.553, 3.561], [2.521, 6.294, 4.445], [2.521, 3.777, 4.44], [-2.517, 6.294, 4.447], [-2.514, 3.776, 4.445], [0.003, 8.811, 4.458], [0.001, 3.776, 4.457], [0.003, 1.26, 4.452], [0.003, 6.295, 4.456], [3.761, 3.779, 5.335], [-1.272, 3.777, 5.342], [-3.764, 6.296, 5.337], [-1.27, 6.295, 5.338], [-3.758, 3.776, 5.338], [1.277, 6.296, 5.338], [3.767, 6.294, 5.336], [1.278, 3.777, 5.335], [-1.272, 7.556, 6.226], [1.279, 5.036, 6.225], [-1.276, 5.037, 6.232], [1.276, 7.555, 6.229], [-1.273, 2.515, 6.228], [1.276, 2.52, 6.227], [3.761, 5.036, 6.227], [-3.761, 5.036, 6.225], [0.004, 5.037, 7.066], [0.002, 2.516, 7.064], [0.002, 7.554, 7.064], [5.036, 5.036, 7.065], [-2.516, 2.516, 7.171], [-2.515, 7.553, 7.17], [-2.523, 5.034, 7.173], [2.52, 5.035, 7.172], [-0.003, 3.775, 7.914], [0.0, 6.298, 7.915], [-0.0, 1.259, 7.915], [-0.002, 8.812, 7.915], [2.518, 6.294, 8.094], [2.517, 3.777, 8.092], [-2.521, 6.295, 8.094], [-2.52, 3.774, 8.092], [1.164, 6.29, 8.901], [-1.164, 1.258, 8.901], [-1.169, 3.774, 8.9], [-1.166, 8.813, 8.903], [1.162, 3.772, 8.898], [-1.167, 6.294, 8.899], [1.162, 1.261, 8.904], [1.162, 8.811, 8.9], [4.222, 5.036, 9.715], [0.804, 5.03, 9.71], [0.804, 7.551, 9.709], [-0.807, 2.518, 9.708], [-4.233, 5.035, 9.711], [0.807, 2.518, 9.719], [-0.81, 5.033, 9.705], [-0.81, 7.551, 9.708], [1.23, 5.026, 10.716], [3.793, 5.031, 10.721], [1.233, 7.553, 10.713], [-1.24, 2.521, 10.712], [-3.806, 5.04, 10.716], [-1.245, 5.032, 10.706], [1.235, 2.518, 10.724], [-1.239, 7.551, 10.713], [1.954, 4.078, 14.122], [2.946, 7.096, 14.13], [-0.071, 8.116, 14.137], [-1.079, 5.086, 14.148], [0.934, 1.063, 14.144], [0.934, 6.095, 15.774], [-0.072, 3.075, 15.774], [-2.086, 7.104, 15.781], [-3.095, 4.081, 15.779], [3.955, 5.09, 15.784], [1.938, 4.082, 17.422], [2.946, 7.104, 17.423], [-1.082, 5.088, 17.426], [-0.074, 8.109, 17.426], [0.932, 1.061, 17.426], [3.953, 5.09, 19.066], [-2.089, 7.104, 19.066], [-3.096, 4.082, 19.066], [0.932, 6.096, 19.066], [-0.075, 3.076, 19.066], [0.931, 1.061, 20.687], [-0.076, 8.111, 20.687], [-1.083, 5.09, 20.687], [2.946, 7.104, 20.686], [1.939, 4.083, 20.687], [3.953, 5.091, 22.308], [-2.09, 7.105, 22.308], [-3.096, 4.083, 22.308], [0.932, 6.098, 22.308], [-0.075, 3.076, 22.308]]}, "structure_relaxed_in_r2scan": {"lattice_angstrom": [[5.035, 5.035, 0.0], [-5.035, 5.035, 0.0], [0.717, 3.633, 41.316]], "species": ["In", "In", "In", "In", "In", "Rh", "Rh", "Rh", "Rh", "Rh", "In", "In", "In", "In", "In", "H", "H", "H", "H", "H", "H", "H", "H", "C", "C", "C", "C", "C", "C", "C", "C", "C", "C", "C", "C", "C", "C", "C", "C", "C", "C", "C", "C", "C", "C", "C", "C", "C", "C", "C", "C", "C", "C", "C", "C", "C", "C", "C", "C", "C", "C", "C", "C", "C", "C", "C", "C", "C", "C", "C", "C", "C", "C", "C", "C", "C", "C", "C", "C", "C", "C", "C", "C", "C", "C", "C", "C", "C", "C", "C", "C", "C", "C", "C", "C", "C", "C", "C", "C", "C", "C", "C", "C", "C", "C", "C", "C", "C", "C", "C", "C", "C", "C", "C", "C", "C", "C", "C", "C", "C", "C", "C", "C", "C", "C", "C", "C", "C", "C", "C", "C", "C", "C", "C", "C", "C", "C", "C", "C", "C", "C", "C", "C", "C", "C", "C", "C", "C", "C", "C", "C", "C", "C", "C", "C", "C", "C", "C", "C", "C", "C", "C", "C", "C", "C", "C", "C", "C", "C", "C", "C", "C", "C", "C", "C", "C", "C", "C", "C", "C", "C", "C", "C", "C", "C", "C", "C", "C", "C", "C", "C", "C", "C", "C", "C", "C", "C", "C", "C", "C", "C", "C", "C", "C", "C", "C", "C", "H", "H", "H", "H", "H", "H", "H", "H", "In", "In", "In", "In", "In", "Rh", "Rh", "Rh", "Rh", "Rh", "In", "In", "In", "In", "In", "Rh", "Rh", "Rh", "Rh", "Rh", "In", "In", "In", "In", "In", "Rh", "Rh", "Rh", "Rh", "Rh"], "cartesian_positions_angstrom": [[-0.788, 4.477, -17.357], [3.238, 6.49, -17.354], [0.217, 7.498, -17.353], [-3.812, 5.484, -17.356], [2.232, 3.47, -17.354], [-2.805, 3.472, -15.707], [1.225, 5.483, -15.695], [4.245, 4.478, -15.697], [-1.795, 6.489, -15.705], [0.217, 2.462, -15.702], [3.236, 6.497, -14.037], [-0.791, 4.476, -14.042], [2.234, 3.464, -14.036], [0.218, 7.5, -14.027], [-3.81, 5.484, -14.04], [2.523, 6.271, -10.729], [-2.514, 3.792, -10.738], [0.002, 3.793, -10.736], [-0.002, 8.834, -10.73], [0.003, 1.238, -10.734], [-0.0, 6.271, -10.726], [-2.525, 6.268, -10.728], [2.515, 3.794, -10.734], [-0.001, 0.811, -9.726], [2.518, 5.844, -9.721], [0.0, 4.223, -9.729], [-2.514, 4.222, -9.732], [0.001, 9.261, -9.722], [-0.001, 5.843, -9.718], [-2.522, 5.843, -9.72], [2.516, 4.223, -9.726], [3.777, 6.203, -8.912], [-1.261, 6.204, -8.913], [1.259, 6.205, -8.912], [-3.772, 3.867, -8.917], [-1.257, 3.869, -8.916], [-3.781, 6.204, -8.912], [3.776, 3.867, -8.916], [1.257, 3.869, -8.915], [-1.26, 2.52, -8.108], [1.26, 7.555, -8.106], [1.256, 2.52, -8.108], [-1.262, 7.554, -8.106], [1.258, 5.037, -7.924], [3.777, 5.033, -7.923], [-3.776, 5.033, -7.924], [-1.259, 5.036, -7.924], [-0.002, 2.518, -7.18], [-0.001, 7.554, -7.181], [2.514, 2.519, -7.18], [2.518, 7.554, -7.18], [0.0, 0.0, -7.072], [-0.0, 5.036, -7.071], [2.518, 5.035, -7.072], [-2.517, 5.035, -7.071], [-0.001, 3.762, -6.232], [0.001, 6.31, -6.231], [2.516, 3.762, -6.232], [-0.001, 8.797, -6.233], [0.001, 1.274, -6.232], [-2.517, 6.31, -6.233], [-2.518, 3.761, -6.232], [2.519, 6.31, -6.233], [1.258, 3.762, -5.343], [-1.259, 6.308, -5.342], [1.26, 1.274, -5.342], [-1.258, 1.272, -5.342], [1.261, 6.309, -5.343], [1.258, 8.796, -5.345], [-1.26, 8.796, -5.344], [-1.26, 3.76, -5.343], [1.258, 5.035, -4.457], [3.777, 5.034, -4.458], [-3.777, 5.034, -4.458], [-1.258, 5.033, -4.457], [1.259, 2.518, -4.446], [-1.26, 2.516, -4.446], [1.259, 7.554, -4.447], [-1.259, 7.554, -4.446], [0.0, 0.0, -3.561], [0.0, 2.518, -3.561], [-2.518, 2.518, -3.561], [-2.518, 5.036, -3.561], [2.518, 2.518, -3.561], [2.518, 5.036, -3.561], [0.0, 5.036, -3.561], [0.0, 7.553, -3.561], [0.0, 1.259, -2.67], [0.0, 3.777, -2.67], [-2.518, 3.777, -2.67], [-2.518, 6.294, -2.67], [2.518, 3.777, -2.67], [2.518, 6.294, -2.67], [0.0, 6.294, -2.67], [0.0, 8.812, -2.67], [-3.777, 3.777, -1.78], [1.259, 1.259, -1.78], [-1.259, 1.259, -1.78], [-1.259, 3.777, -1.78], [-1.259, 6.294, -1.78], [3.777, 3.777, -1.78], [1.259, 3.777, -1.78], [1.259, 6.294, -1.78], [-3.777, 5.036, -0.89], [1.259, 2.518, -0.89], [-1.259, 2.518, -0.89], [-1.259, 5.036, -0.89], [-1.259, 7.553, -0.89], [3.777, 5.036, -0.89], [1.259, 5.036, -0.89], [1.259, 7.553, -0.89], [-2.518, 2.518, 0.0], [-2.518, 5.036, 0.0], [0.0, 0.0, 0.0], [0.0, 2.518, 0.0], [0.0, 5.036, 0.0], [0.0, 7.553, 0.0], [2.518, 2.518, 0.0], [2.518, 5.036, 0.0], [-2.518, 3.777, 0.89], [-2.518, 6.294, 0.89], [0.0, 1.259, 0.89], [0.0, 3.777, 0.89], [0.0, 6.294, 0.89], [0.0, 8.812, 0.89], [2.518, 3.777, 0.89], [2.518, 6.294, 0.89], [-1.259, 1.259, 1.78], [-1.259, 3.777, 1.78], [-3.777, 3.777, 1.78], [1.259, 1.259, 1.78], [1.259, 3.777, 1.78], [1.259, 6.294, 1.78], [-1.259, 6.294, 1.78], [3.777, 3.777, 1.78], [-1.259, 2.518, 2.67], [-1.259, 5.036, 2.67], [-3.777, 5.036, 2.67], [1.259, 2.518, 2.67], [1.259, 5.036, 2.67], [1.259, 7.553, 2.67], [-1.259, 7.553, 2.67], [3.777, 5.036, 2.67], [0.0, 0.0, 3.561], [0.0, 2.518, 3.561], [-2.518, 2.518, 3.561], [-2.518, 5.036, 3.561], [2.518, 2.518, 3.561], [2.518, 5.036, 3.561], [0.0, 5.036, 3.561], [0.0, 7.553, 3.561], [2.52, 6.295, 4.445], [2.518, 3.776, 4.447], [-2.514, 6.295, 4.445], [-2.514, 3.776, 4.445], [0.001, 8.812, 4.456], [-0.002, 3.777, 4.456], [0.004, 1.259, 4.457], [0.003, 6.294, 4.456], [3.763, 3.778, 5.342], [-1.273, 3.778, 5.345], [-3.757, 6.298, 5.342], [-1.271, 6.296, 5.343], [-3.76, 3.777, 5.34], [1.277, 6.294, 5.343], [3.764, 6.295, 5.342], [1.272, 3.779, 5.341], [-1.275, 7.555, 6.233], [1.274, 5.036, 6.234], [-1.272, 5.038, 6.233], [1.273, 7.554, 6.231], [-1.274, 2.518, 6.233], [1.273, 2.521, 6.233], [3.762, 5.037, 6.233], [-3.759, 5.037, 6.229], [0.001, 5.035, 7.072], [-0.0, 2.516, 7.071], [0.0, 7.555, 7.071], [5.038, 5.036, 7.067], [-2.519, 2.518, 7.179], [-2.519, 7.555, 7.179], [-2.517, 5.036, 7.178], [2.518, 5.035, 7.178], [-0.005, 3.776, 7.923], [-0.003, 6.295, 7.922], [0.0, 1.257, 7.924], [-0.001, 8.815, 7.923], [2.518, 6.294, 8.107], [2.519, 3.777, 8.108], [-2.517, 6.296, 8.104], [-2.517, 3.778, 8.106], [1.166, 6.291, 8.913], [-1.168, 1.255, 8.916], [-1.17, 3.774, 8.92], [-1.167, 8.812, 8.917], [1.166, 3.773, 8.91], [-1.169, 6.295, 8.917], [1.169, 1.257, 8.914], [1.167, 8.809, 8.914], [4.225, 5.034, 9.729], [0.807, 5.031, 9.72], [0.806, 7.549, 9.721], [-0.815, 2.514, 9.728], [-4.225, 5.033, 9.722], [0.806, 2.516, 9.722], [-0.814, 5.035, 9.727], [-0.815, 7.553, 9.73], [1.232, 5.033, 10.73], [3.796, 5.037, 10.737], [1.234, 7.547, 10.729], [-1.244, 2.516, 10.736], [-3.796, 5.03, 10.729], [-1.244, 5.032, 10.734], [1.234, 2.516, 10.729], [-1.246, 7.552, 10.737], [1.949, 4.084, 14.056], [2.947, 7.097, 14.058], [-0.075, 8.113, 14.077], [-1.084, 5.084, 14.074], [0.936, 1.063, 14.073], [0.932, 6.094, 15.728], [-0.072, 3.074, 15.728], [-2.085, 7.104, 15.737], [-3.096, 4.08, 15.735], [3.958, 5.091, 15.741], [1.94, 4.082, 17.384], [2.948, 7.103, 17.384], [-1.08, 5.088, 17.387], [-0.072, 8.109, 17.39], [0.935, 1.061, 17.389], [3.955, 5.089, 19.053], [-2.087, 7.103, 19.052], [-3.094, 4.081, 19.052], [0.935, 6.095, 19.051], [-0.073, 3.074, 19.052], [0.934, 1.06, 20.674], [-0.073, 8.11, 20.674], [-1.08, 5.089, 20.674], [2.948, 7.103, 20.674], [1.941, 4.081, 20.674], [3.956, 5.09, 22.295], [-2.087, 7.103, 22.295], [-3.094, 4.082, 22.297], [0.934, 6.096, 22.295], [-0.073, 3.074, 22.296]]}}], "notes_on_the_results": {"notes": ["at hole barriers under 0.59 eV the Fermi level is inside r²SCAN's own valence band, whose holes may hold the barrier up", "the search could add or remove atoms at the chemical potentials given, as if from a reservoir, and the interface energy includes what that gained; had the two crystals been their only source, with pure elements left over, the same cells would give 1.84 J/m², or less if those elements reacted in turn"]}, "run_times": ["structure search with the learned potential PET-MAD (245 atoms): 2,035 s on 16 vCPUs (AMD EPYC).", "r²SCAN relaxation in our DFT code (245 atoms): 775 s on 16 vCPUs (Intel Xeon).", "r²SCAN single point in our DFT code (245 atoms): 1,075 s on 16 vCPUs (AMD EPYC)."]}